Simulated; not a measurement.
{"material": "amorphous Al₀.₈Tm₀.₂O₁.₅ on GaAs", "family": "amorphous insulators on silicon, germanium and other cubic channels", "design": {"channel": "GaAs", "host": "Al", "guest": "Tm", "share": 0.2, "nitrogen": 0}, "what": "one periodic stack of amorphous Al₀.₈Tm₀.₂O₁.₅ and GaAs(001), with two interfaces", "formula": "Al48Ga48Tm12As40O102", "method": "A stack is periodic, with two abrupt interfaces on GaAs(001), and has no native oxide, interlayer, hydrogen or fixed charge. Both of the channel's faces end in Ga. The insulator has just enough extra anions to take the electrons of the faces' cut bonds. The insulator was melted and quenched between the faces by the learned potential PET-MAD, with every mass set to 25 u, under restraints that keep the channel whole, its back bonds free of anions, the anions apart and the film unpolarised. Then r²SCAN relaxed it for up to about eight steps at one k-point, with the channel's inner planes held, and lined up the two sides by the potentials at their atoms. The insulator's edges are medians over 6 cells of the glass alone, which PET-MAD quenched and r²SCAN relaxed. They are from PBE0 with 1/ε∞ of exact exchange, in one snapshot of PET-MAD's zero-point and 300 K vibrations. The channel's edges are HSE06's at r²SCAN's lattice, with the valence edge raised as spin–orbit coupling raises r²SCAN's. The code is our DFT code, but for the channel's lattice and spin–orbit shift and the glass's ε∞, which are VASP's.", "check_against_measurements": {"summary": "This method failed its check, against internal photoemission from one group on 12 channels and photoemission from seven groups on silicon. Between channels, a change in the insulator's conduction edge over the channel's valence edge was 0.68 eV off (root mean square), where 0.5 was allowed and predicting no change gives 0.70. A change of insulator was 0.69 eV off for electrons, against 0.64, and 0.87 for holes, against 0.92. Without silica, both were about twice as far off as predicting no change. Against internal photoemission, the conduction edges of insulators other than silica lay 0.5 eV too low on silicon, on average, and 0.5 eV too high on germanium. Barriers for holes were 0.7 eV too high on average, and Al₂O₃'s and HfO₂'s on silicon 0.9 to 2.3 eV too high. Nine of the alloy channels weren't compared, SiGe among them. The channel's gap, which the barrier for electrons subtracts, is unchecked, as are the density, the permittivity and the bonds.", "properties": {}}, "known_limit": "Where our DFT code holds a lanthanide's 4f shell in the core, it uses pslibrary's PAW files with an added f projector. That projector was set by agreement with VASP, so a repeat in VASP isn't wholly independent.", "caveats": ["The potential feels no long-range field, and it sets where the ions near the interface end up, and so the interface's dipole. Melting eight pairs again in r²SCAN moved their mean barriers by up to 0.7 eV, and the standard errors leave that out.", "A stack has a gap if r²SCAN gives it over 0.3 eV at its one k-point. The others are averaged in, and the mean is unsound if they are the majority.", "The learned potential treated Tm as Lu. DFT has Tm with its 4f shell in the core, so the edges leave out any 4f levels.", "By our own rule, a cell is partly crystallised if its cations' strongest Bragg peak is over half a perfect crystal's. Glassy ones have 0.15 to 0.4 of it, and some lie between.", "The hybrid's gaps of these glasses can miss those of real films by about 2 eV either way. Silica's is 9.9 eV against a measured 8.9 (Afanas'ev and Stesmans, 2000)."], "against_photoemission": "This very pair wasn't compared. In the check's Al₂O₃ on GaAs, the insulator's conduction edge over the channel's valence edge is 0.12 eV below one group's measured value, and the barrier for holes is 1.19 eV above what follows from that group's gap of the insulator. This design may miss by another amount.", "this_stack": {"electron_barrier_ev": 2.483, "hole_barrier_ev": 3.202, "r2scan_gap_at_one_k_point_ev": 1.825}, "mean_of_all_stacks": {"electron_barrier_ev": 2.461, "hole_barrier_ev": 3.223, "percent_with_a_gap": 100.0}, "partly_crystallised": false, "strongest_bragg_peak_of_the_cations": 0.2, "mean_atom_of_the_channel_faces": {"bonds_to_insulator_anions": 1.938, "bonds_to_insulator_cations": 0.125, "bonds_along_the_face": 0.0, "share_with_under_four_bonds": 0.062}, "largest_force_left_ev_angstrom": 0.032, "quench_ps": 14.1, "structure_from_learned_potential": {"lattice_angstrom": [[11.336, 0.0, 0.0], [0.0, 11.336, 0.0], [0.0, 0.0, 31.988]], "sites_fractional": [["Ga", 0.9479, 0.9692, 0.4466], ["Ga", 0.2613, 0.2591, 0.4325], ["Ga", 0.0107, 0.5318, 0.4483], ["Ga", 0.2224, 0.7369, 0.4478], ["Ga", 0.516, 0.0527, 0.4413], ["Ga", 0.7335, 0.232, 0.4465], ["Ga", 0.5281, 0.5428, 0.4466], ["Ga", 0.7508, 0.7491, 0.436], ["As", 0.1142, 0.3821, 0.4012], ["As", 0.3818, 0.1364, 0.3901], ["As", 0.1162, 0.8805, 0.404], ["As", 0.3757, 0.6372, 0.4024], ["As", 0.6295, 0.3855, 0.4036], ["As", 0.866, 0.1208, 0.3999], ["As", 0.618, 0.8881, 0.4007], ["As", 0.8826, 0.6267, 0.3958], ["Ga", 0.9982, 0.2487, 0.3557], ["Ga", 0.2474, 0.9976, 0.3548], ["Ga", 0.0047, 0.756, 0.354], ["Ga", 0.2522, 0.5036, 0.3566], ["Ga", 0.5116, 0.2656, 0.3525], ["Ga", 0.7467, 0.9982, 0.3539], ["Ga", 0.4994, 0.7563, 0.3557], ["Ga", 0.753, 0.4994, 0.3547], ["As", 0.125, 0.125, 0.3101], ["As", 0.375, 0.375, 0.3101], ["As", 0.125, 0.625, 0.3101], ["As", 0.375, 0.875, 0.3101], ["As", 0.625, 0.125, 0.3101], ["As", 0.875, 0.375, 0.3101], ["As", 0.625, 0.625, 0.3101], ["As", 0.875, 0.875, 0.3101], ["Ga", 0.0, 0.0, 0.2658], ["Ga", 0.25, 0.25, 0.2658], ["Ga", 0.0, 0.5, 0.2658], ["Ga", 0.25, 0.75, 0.2658], ["Ga", 0.5, 0.0, 0.2658], ["Ga", 0.75, 0.25, 0.2658], ["Ga", 0.5, 0.5, 0.2658], ["Ga", 0.75, 0.75, 0.2658], ["As", 0.125, 0.375, 0.2215], ["As", 0.375, 0.125, 0.2215], ["As", 0.125, 0.875, 0.2215], ["As", 0.375, 0.625, 0.2215], ["As", 0.625, 0.375, 0.2215], ["As", 0.875, 0.125, 0.2215], ["As", 0.625, 0.875, 0.2215], ["As", 0.875, 0.625, 0.2215], ["Ga", 0.0, 0.25, 0.1772], ["Ga", 0.25, 0.0, 0.1772], ["Ga", 0.0, 0.75, 0.1772], ["Ga", 0.25, 0.5, 0.1772], ["Ga", 0.5, 0.25, 0.1772], ["Ga", 0.75, 0.0, 0.1772], ["Ga", 0.5, 0.75, 0.1772], ["Ga", 0.75, 0.5, 0.1772], ["As", 0.125, 0.125, 0.1329], ["As", 0.375, 0.375, 0.1329], ["As", 0.125, 0.625, 0.1329], ["As", 0.375, 0.875, 0.1329], ["As", 0.625, 0.125, 0.1329], ["As", 0.875, 0.375, 0.1329], ["As", 0.625, 0.625, 0.1329], ["As", 0.875, 0.875, 0.1329], ["Ga", 0.9955, 0.0072, 0.0883], ["Ga", 0.257, 0.2464, 0.0858], ["Ga", 0.0005, 0.4972, 0.0916], ["Ga", 0.2578, 0.7495, 0.0882], ["Ga", 0.5045, 0.9952, 0.0854], ["Ga", 0.7552, 0.2441, 0.0885], ["Ga", 0.4948, 0.5013, 0.0881], ["Ga", 0.747, 0.7578, 0.0888], ["As", 0.1247, 0.3828, 0.045], ["As", 0.3919, 0.1238, 0.0369], ["As", 0.1334, 0.8868, 0.0496], ["As", 0.3801, 0.6271, 0.0396], ["As", 0.6276, 0.3729, 0.0483], ["As", 0.8701, 0.1225, 0.0379], ["As", 0.6314, 0.8727, 0.0374], ["As", 0.8703, 0.6211, 0.0513], ["Ga", 0.9755, 0.2851, 0.0035], ["Ga", 0.2486, 1.0, 0.9974], ["Ga", 0.0012, 0.7495, 0.0161], ["Ga", 0.2191, 0.5307, 0.9999], ["Ga", 0.547, 0.2428, 0.9951], ["Ga", 0.7299, 0.0111, 0.9858], ["Ga", 0.537, 0.7167, 0.992], ["Ga", 0.7451, 0.5048, 0.0061], ["Al", 0.1533, 0.423, 0.8265], ["Al", 0.5615, 0.5663, 0.7447], ["Al", 0.399, 0.4485, 0.786], ["Al", 0.1647, 0.2392, 0.6536], ["Al", 0.9356, 0.9743, 0.8264], ["O", 0.1162, 0.3989, 0.5393], ["O", 0.4876, 0.8719, 0.6773], ["O", 0.0027, 0.0937, 0.7961], ["O", 0.3296, 0.8041, 0.8351], ["Al", 0.4259, 0.9528, 0.8148], ["O", 0.2344, 0.2913, 0.6073], ["O", 0.2255, 0.1135, 0.9558], ["O", 0.0113, 0.9284, 0.6628], ["Tm", 0.9955, 0.5579, 0.5632], ["Al", 0.9147, 0.8936, 0.9387], ["O", 0.9361, 0.5039, 0.8946], ["O", 0.6652, 0.3937, 0.5115], ["O", 0.2735, 0.0014, 0.7974], ["Al", 0.1707, 0.7555, 0.7187], ["Al", 0.1382, 0.7492, 0.9391], ["O", 0.7672, 0.951, 0.9314], ["O", 0.7234, 0.5563, 0.7331], ["Al", 0.1429, 0.9916, 0.6807], ["O", 0.8631, 0.62, 0.6033], ["O", 0.851, 0.1038, 0.6357], ["Al", 0.1379, 0.5773, 0.7643], ["O", 0.9928, 0.5175, 0.7415], ["Al", 0.7072, 0.6713, 0.6933], ["O", 0.3751, 0.208, 0.8833], ["Al", 0.5555, 0.4834, 0.5385], ["O", 0.228, 0.7218, 0.7695], ["Tm", 0.376, 0.8336, 0.9016], ["Al", 0.9191, 0.3912, 0.9306], ["O", 0.6071, 0.1448, 0.6122], ["Tm", 0.692, 0.0081, 0.8704], ["O", 0.7411, 0.1419, 0.7865], ["O", 0.6476, 0.6487, 0.4664], ["O", 0.9171, 0.5105, 0.4935], ["O", 0.8807, 0.2192, 0.7191], ["O", 0.016, 0.3393, 0.8326], ["Al", 0.1954, 0.8946, 0.8291], ["Al", 0.6154, 0.7216, 0.5162], ["Al", 0.3813, 0.3344, 0.702], ["Al", 0.4849, 0.2225, 0.8468], ["O", 0.6166, 0.6139, 0.5565], ["O", 0.24, 0.8711, 0.6905], ["Al", 0.822, 0.4029, 0.5138], ["O", 0.6111, 0.1523, 0.4732], ["Al", 0.8721, 0.2376, 0.6619], ["O", 0.4532, 0.5068, 0.497], ["O", 0.2349, 0.4319, 0.8726], ["Al", 0.1322, 0.2621, 0.5636], ["O", 0.8586, 0.922, 0.5805], ["Tm", 0.7424, 0.7622, 0.6032], ["O", 0.3804, 0.0029, 0.5485], ["Al", 0.3121, 0.1514, 0.7828], ["O", 0.2464, 0.8249, 0.4978], ["Tm", 0.7288, 0.4787, 0.6105], ["O", 0.8616, 0.4085, 0.9809], ["Al", 0.8918, 0.1472, 0.5266], ["O", 0.0038, 0.0231, 0.937], ["Tm", 0.0039, 0.014, 0.6025], ["Al", 0.1478, 0.7909, 0.5415], ["O", 0.3862, 0.0345, 0.4755], ["O", 0.8472, 0.5823, 0.8165], ["O", 0.998, 0.7635, 0.5336], ["O", 0.4855, 0.8055, 0.9506], ["Al", 0.2681, 0.0198, 0.5867], ["O", 0.5139, 0.9338, 0.8599], ["O", 0.5286, 0.1029, 0.6822], ["O", 0.3839, 0.2058, 0.7364], ["O", 0.1834, 0.6034, 0.7091], ["O", 0.632, 0.58, 0.9704], ["O", 0.2415, 0.68, 0.9072], ["O", 0.4571, 0.318, 0.6531], ["Al", 0.5248, 0.0006, 0.6409], ["Al", 0.5995, 0.2368, 0.6604], ["O", 0.1539, 0.5963, 0.4675], ["Al", 0.1547, 0.0196, 0.9194], ["Tm", 0.2631, 0.4876, 0.5161], ["O", 0.2292, 0.3433, 0.6891], ["O", 0.4619, 0.5979, 0.7887], ["Al", 0.3025, 0.5354, 0.9068], ["O", 0.5619, 0.3901, 0.5835], ["Al", 0.573, 0.4887, 0.9273], ["O", 0.0015, 0.7819, 0.9129], ["O", 0.2952, 0.2729, 0.4863], ["O", 0.7895, 0.9215, 0.8149], ["O", 0.1117, 0.6563, 0.9827], ["O", 0.8757, 0.9818, 0.7353], ["O", 0.2452, 0.4629, 0.781], ["Al", 0.8766, 0.8619, 0.5248], ["O", 0.6597, 0.1533, 0.9637], ["O", 0.0273, 0.7876, 0.7301], ["Tm", 0.9768, 0.6625, 0.8555], ["O", 0.1964, 0.6447, 0.5528], ["O", 0.7951, 0.3814, 0.7814], ["O", 0.3468, 0.4836, 0.5793], ["O", 0.025, 0.2793, 0.9459], ["O", 0.6605, 0.6228, 0.6457], ["Al", 0.3696, 0.7246, 0.7906], ["O", 0.8869, 0.0601, 0.8688], ["O", 0.4696, 0.3468, 0.8155], ["O", 0.8377, 0.2671, 0.9062], ["O", 0.422, 0.24, 0.5537], ["Al", 0.6709, 0.2696, 0.9166], ["O", 0.6845, 0.4242, 0.895], ["O", 0.7403, 0.3212, 0.6523], ["O", 0.7578, 0.1161, 0.5514], ["O", 0.8008, 0.7867, 0.6837], ["O", 0.4531, 0.5558, 0.9051], ["Al", 0.7513, 0.999, 0.7689], ["O", 0.9407, 0.0111, 0.5038], ["Tm", 0.6074, 0.2273, 0.5464], ["O", 0.3222, 0.7074, 0.6295], ["O", 0.55, 0.3403, 0.9478], ["O", 0.6269, 0.2532, 0.7224], ["Al", 0.9228, 0.8619, 0.7016], ["O", 0.0425, 0.8607, 0.8287], ["O", 0.4951, 0.8055, 0.5041], ["Al", 0.3537, 0.8379, 0.6522], ["Al", 0.3835, 0.9031, 0.5076], ["Al", 0.2539, 0.5966, 0.6024], ["Al", 0.0778, 0.1979, 0.8283], ["Tm", 0.827, 0.41, 0.8474], ["Al", 0.3407, 0.1447, 0.5192], ["Al", 0.5364, 0.8567, 0.7274], ["O", 0.8568, 0.8421, 0.4653], ["Tm", 0.24, 0.2759, 0.9164], ["O", 0.209, 0.1314, 0.5491], ["O", 0.2276, 0.952, 0.8785], ["Al", 0.8512, 0.52, 0.7652], ["O", 0.7388, 0.7947, 0.5341], ["O", 0.1006, 0.1568, 0.8819], ["O", 0.5803, 0.7096, 0.7244], ["O", 0.4581, 0.4486, 0.7319], ["O", 0.2621, 0.4514, 0.9523], ["O", 0.4665, 0.1093, 0.8006], ["Al", 0.5336, 0.1319, 0.7376], ["O", 0.1596, 0.9068, 0.5786], ["O", 0.0168, 0.2957, 0.6546], ["O", 0.8487, 0.2605, 0.49], ["O", 0.1155, 0.5434, 0.6208], ["O", 0.2128, 0.8855, 0.9523], ["Tm", 0.0841, 0.4725, 0.6794], ["O", 0.8986, 0.8431, 0.9887], ["O", 0.4475, 0.8496, 0.7718], ["O", 0.1736, 0.0851, 0.6366], ["O", 0.8562, 0.4129, 0.5662], ["Al", 0.7574, 0.2587, 0.7523], ["Al", 0.7418, 0.0439, 0.6008], ["Al", 0.9742, 0.1062, 0.7407], ["O", 0.622, 0.1851, 0.8727], ["O", 0.2102, 0.2434, 0.8064], ["Al", 0.9557, 0.1524, 0.908], ["O", 0.111, 0.1019, 0.7163], ["O", 0.6139, 0.983, 0.7445], ["O", 0.0951, 0.5725, 0.8189], ["Al", 0.3974, 0.3416, 0.5981], ["O", 0.373, 0.9735, 0.6252], ["O", 0.6467, 0.9274, 0.6176], ["O", 0.9954, 0.1831, 0.5652]]}, "structure_after_r2scan": {"lattice_angstrom": [[11.336, 0.0, 0.0], [0.0, 11.336, 0.0], [0.0, 0.0, 31.988]], "sites_fractional": [["Ga", 0.9554, 0.9589, 0.4453], ["Ga", 0.2615, 0.2511, 0.4327], ["Ga", 0.0136, 0.5232, 0.4476], ["Ga", 0.2263, 0.7236, 0.4473], ["Ga", 0.5149, 0.0451, 0.4407], ["Ga", 0.7368, 0.2213, 0.4455], ["Ga", 0.5292, 0.5292, 0.4451], ["Ga", 0.7525, 0.7413, 0.4346], ["As", 0.1155, 0.3753, 0.4007], ["As", 0.3825, 0.1314, 0.3895], ["As", 0.1207, 0.8714, 0.4037], ["As", 0.3778, 0.629, 0.4017], ["As", 0.6333, 0.3771, 0.4031], ["As", 0.8698, 0.1127, 0.3994], ["As", 0.6183, 0.8824, 0.4011], ["As", 0.8848, 0.6199, 0.3953], ["Ga", 0.9964, 0.2452, 0.3554], ["Ga", 0.2455, 0.9945, 0.3548], ["Ga", 0.0032, 0.7533, 0.3539], ["Ga", 0.2512, 0.5005, 0.3563], ["Ga", 0.511, 0.2638, 0.3525], ["Ga", 0.7449, 0.995, 0.3539], ["Ga", 0.4985, 0.7537, 0.3556], ["Ga", 0.7518, 0.497, 0.3545], ["As", 0.125, 0.125, 0.3101], ["As", 0.375, 0.375, 0.3101], ["As", 0.125, 0.625, 0.3101], ["As", 0.375, 0.875, 0.3101], ["As", 0.625, 0.125, 0.3101], ["As", 0.875, 0.375, 0.3101], ["As", 0.625, 0.625, 0.3101], ["As", 0.875, 0.875, 0.3101], ["Ga", 0.0, 0.0, 0.2658], ["Ga", 0.25, 0.25, 0.2658], ["Ga", 0.0, 0.5, 0.2658], ["Ga", 0.25, 0.75, 0.2658], ["Ga", 0.5, 0.0, 0.2658], ["Ga", 0.75, 0.25, 0.2658], ["Ga", 0.5, 0.5, 0.2658], ["Ga", 0.75, 0.75, 0.2658], ["As", 0.125, 0.375, 0.2215], ["As", 0.375, 0.125, 0.2215], ["As", 0.125, 0.875, 0.2215], ["As", 0.375, 0.625, 0.2215], ["As", 0.625, 0.375, 0.2215], ["As", 0.875, 0.125, 0.2215], ["As", 0.625, 0.875, 0.2215], ["As", 0.875, 0.625, 0.2215], ["Ga", 0.0, 0.25, 0.1772], ["Ga", 0.25, 0.0, 0.1772], ["Ga", 0.0, 0.75, 0.1772], ["Ga", 0.25, 0.5, 0.1772], ["Ga", 0.5, 0.25, 0.1772], ["Ga", 0.75, 0.0, 0.1772], ["Ga", 0.5, 0.75, 0.1772], ["Ga", 0.75, 0.5, 0.1772], ["As", 0.125, 0.125, 0.1329], ["As", 0.375, 0.375, 0.1329], ["As", 0.125, 0.625, 0.1329], ["As", 0.375, 0.875, 0.1329], ["As", 0.625, 0.125, 0.1329], ["As", 0.875, 0.375, 0.1329], ["As", 0.625, 0.625, 0.1329], ["As", 0.875, 0.875, 0.1329], ["Ga", 0.995, 0.0068, 0.0881], ["Ga", 0.2565, 0.2445, 0.0858], ["Ga", 1.0, 0.4962, 0.0916], ["Ga", 0.2591, 0.7477, 0.0889], ["Ga", 0.5023, 0.9952, 0.0851], ["Ga", 0.7545, 0.2441, 0.0884], ["Ga", 0.4948, 0.5001, 0.0885], ["Ga", 0.7463, 0.7573, 0.0892], ["As", 0.1202, 0.3772, 0.0452], ["As", 0.3842, 0.1194, 0.0361], ["As", 0.1313, 0.8812, 0.0507], ["As", 0.3766, 0.6225, 0.0406], ["As", 0.6226, 0.3687, 0.0484], ["As", 0.866, 0.1188, 0.0377], ["As", 0.6272, 0.8684, 0.0384], ["As", 0.8648, 0.616, 0.0518], ["Ga", 0.969, 0.2818, 0.0034], ["Ga", 0.238, 0.9907, 0.9965], ["Ga", 0.9963, 0.7456, 0.0184], ["Ga", 0.213, 0.5272, 0.0019], ["Ga", 0.5384, 0.2375, 0.9957], ["Ga", 0.7222, 0.0068, 0.9871], ["Ga", 0.5313, 0.7116, 0.9934], ["Ga", 0.7391, 0.5004, 0.0063], ["Al", 0.1329, 0.4323, 0.8323], ["Al", 0.544, 0.5333, 0.7454], ["Al", 0.3776, 0.4201, 0.7876], ["Al", 0.1689, 0.2139, 0.6523], ["Al", 0.9217, 0.9703, 0.8271], ["O", 0.1164, 0.3791, 0.5389], ["O", 0.4784, 0.8459, 0.6781], ["O", 0.9836, 0.0914, 0.797], ["O", 0.3168, 0.7789, 0.8375], ["Al", 0.4161, 0.9226, 0.818], ["O", 0.2363, 0.2687, 0.6065], ["O", 0.2113, 0.1036, 0.9561], ["O", 0.0006, 0.9043, 0.664], ["Tm", 0.9969, 0.5419, 0.5622], ["Al", 0.906, 0.8871, 0.9405], ["O", 0.9227, 0.4947, 0.8931], ["O", 0.6705, 0.3883, 0.5095], ["O", 0.2671, 0.963, 0.7928], ["Al", 0.1664, 0.7348, 0.7194], ["Al", 0.1244, 0.74, 0.94], ["O", 0.7568, 0.9397, 0.9338], ["O", 0.7072, 0.5278, 0.7335], ["Al", 0.1337, 0.9676, 0.6812], ["O", 0.8596, 0.608, 0.5992], ["O", 0.8499, 0.0825, 0.6332], ["Al", 0.1226, 0.5634, 0.7652], ["O", 0.9836, 0.4964, 0.7423], ["Al", 0.6922, 0.6466, 0.6941], ["O", 0.3654, 0.2031, 0.8911], ["Al", 0.559, 0.4743, 0.5368], ["O", 0.2201, 0.7027, 0.7708], ["Tm", 0.3639, 0.8167, 0.9037], ["Al", 0.9085, 0.3841, 0.9303], ["O", 0.621, 0.1429, 0.6059], ["Tm", 0.6748, 0.9922, 0.8735], ["O", 0.69, 0.123, 0.7702], ["O", 0.6478, 0.6368, 0.4629], ["O", 0.9218, 0.4984, 0.4929], ["O", 0.8749, 0.1983, 0.7169], ["O", 0.0141, 0.33, 0.8329], ["Al", 0.1839, 0.8733, 0.828], ["Al", 0.6117, 0.7119, 0.5111], ["Al", 0.3899, 0.2951, 0.7017], ["Al", 0.4638, 0.2016, 0.8503], ["O", 0.6122, 0.6106, 0.5538], ["O", 0.2323, 0.8475, 0.6895], ["Al", 0.8266, 0.3904, 0.5123], ["O", 0.6117, 0.1448, 0.4714], ["Al", 0.8758, 0.2152, 0.6591], ["O", 0.4549, 0.4935, 0.4957], ["O", 0.2216, 0.4272, 0.876], ["Al", 0.1314, 0.2425, 0.5633], ["O", 0.8542, 0.8998, 0.5781], ["Tm", 0.7307, 0.7417, 0.596], ["O", 0.3815, 0.9848, 0.5484], ["Al", 0.3139, 0.1121, 0.7807], ["O", 0.2453, 0.8112, 0.4974], ["Tm", 0.7321, 0.4607, 0.6093], ["O", 0.8557, 0.4037, 0.9812], ["Al", 0.8949, 0.1313, 0.5255], ["O", 0.9946, 0.0153, 0.9356], ["Tm", 0.9996, 0.9879, 0.6022], ["Al", 0.1474, 0.7724, 0.5404], ["O", 0.3857, 0.0253, 0.4753], ["O", 0.831, 0.5631, 0.8149], ["O", 0.9982, 0.7476, 0.5311], ["O", 0.4716, 0.8044, 0.9547], ["Al", 0.2674, 0.9989, 0.586], ["O", 0.5052, 0.9031, 0.8635], ["O", 0.5567, 0.0781, 0.6771], ["O", 0.4017, 0.1609, 0.7356], ["O", 0.1775, 0.5823, 0.7106], ["O", 0.6266, 0.5758, 0.9705], ["O", 0.2287, 0.6686, 0.9097], ["O", 0.4574, 0.2915, 0.6503], ["Al", 0.5221, 0.9649, 0.6425], ["Al", 0.6062, 0.2207, 0.6549], ["O", 0.1582, 0.5834, 0.4666], ["Al", 0.146, 0.0112, 0.9171], ["Tm", 0.2632, 0.4667, 0.5145], ["O", 0.2362, 0.3077, 0.6902], ["O", 0.4467, 0.5675, 0.7898], ["Al", 0.2947, 0.5279, 0.9095], ["O", 0.5649, 0.381, 0.5814], ["Al", 0.565, 0.4834, 0.9277], ["O", 0.9863, 0.7707, 0.9145], ["O", 0.2935, 0.2619, 0.4867], ["O", 0.7737, 0.9201, 0.8158], ["O", 0.1038, 0.6504, 0.9849], ["O", 0.8713, 0.9634, 0.7379], ["O", 0.224, 0.4485, 0.786], ["Al", 0.8781, 0.8475, 0.5218], ["O", 0.6518, 0.148, 0.9648], ["O", 0.0231, 0.7641, 0.7318], ["Tm", 0.9506, 0.6584, 0.855], ["O", 0.1925, 0.6255, 0.5527], ["O", 0.791, 0.3547, 0.7804], ["O", 0.3437, 0.4629, 0.5781], ["O", 0.017, 0.275, 0.9456], ["O", 0.6625, 0.6066, 0.644], ["Al", 0.3599, 0.6975, 0.7934], ["O", 0.8688, 0.0527, 0.8697], ["O", 0.4535, 0.3237, 0.8177], ["O", 0.8278, 0.2593, 0.9066], ["O", 0.4265, 0.2238, 0.5523], ["Al", 0.6585, 0.2615, 0.9169], ["O", 0.6731, 0.4154, 0.8945], ["O", 0.751, 0.3064, 0.6495], ["O", 0.7592, 0.0938, 0.5468], ["O", 0.7856, 0.764, 0.6965], ["O", 0.4444, 0.5556, 0.9073], ["Al", 0.7371, 0.9748, 0.7662], ["O", 0.9472, 0.997, 0.5026], ["Tm", 0.6134, 0.2162, 0.543], ["O", 0.32, 0.6825, 0.6293], ["O", 0.5439, 0.3367, 0.9493], ["O", 0.6189, 0.254, 0.7132], ["Al", 0.9151, 0.8389, 0.705], ["O", 0.0266, 0.8533, 0.8294], ["O", 0.4917, 0.794, 0.4983], ["Al", 0.345, 0.8143, 0.6516], ["Al", 0.3815, 0.8912, 0.506], ["Al", 0.2509, 0.5735, 0.6018], ["Al", 0.0795, 0.1893, 0.8261], ["Tm", 0.8149, 0.3934, 0.8468], ["Al", 0.3416, 0.1298, 0.5192], ["Al", 0.5231, 0.8214, 0.7288], ["O", 0.8629, 0.8323, 0.4623], ["Tm", 0.225, 0.2708, 0.9206], ["O", 0.2101, 0.1126, 0.5486], ["O", 0.2178, 0.9392, 0.8766], ["Al", 0.8395, 0.498, 0.7641], ["O", 0.7363, 0.7845, 0.5275], ["O", 0.0912, 0.1476, 0.8808], ["O", 0.555, 0.6721, 0.7217], ["O", 0.441, 0.4158, 0.734], ["O", 0.2585, 0.4448, 0.9553], ["O", 0.444, 0.0804, 0.8126], ["Al", 0.5586, 0.1089, 0.7318], ["O", 0.1601, 0.8848, 0.5785], ["O", 0.0215, 0.2702, 0.6542], ["O", 0.8511, 0.2469, 0.4894], ["O", 0.115, 0.5188, 0.6217], ["O", 0.2001, 0.8768, 0.9517], ["Tm", 0.09, 0.4446, 0.6808], ["O", 0.8972, 0.8432, 0.9914], ["O", 0.4479, 0.8164, 0.7762], ["O", 0.1699, 0.0599, 0.637], ["O", 0.8594, 0.3963, 0.5648], ["Al", 0.7465, 0.2486, 0.7448], ["Al", 0.7379, 0.0294, 0.5976], ["Al", 0.9685, 0.0888, 0.7409], ["O", 0.6085, 0.171, 0.8746], ["O", 0.211, 0.2059, 0.801], ["Al", 0.946, 0.1437, 0.9067], ["O", 0.1048, 0.0735, 0.7181], ["O", 0.6033, 0.9461, 0.7419], ["O", 0.0765, 0.5748, 0.8204], ["Al", 0.3981, 0.3224, 0.5967], ["O", 0.3709, 0.9506, 0.6253], ["O", 0.6423, 0.911, 0.6142], ["O", 0.9957, 0.1624, 0.5655]]}, "definitions": "The barrier for holes is the channel's valence edge less the insulator's, and that for electrons is the insulator's conduction edge less the channel's. By our own rule, the glass's valence edge passes over one filled level for every 20 anions, which in oxides usually puts it 0.2 to 0.7 eV under the highest, and with nitrogen can put it further. Its conduction edge passes over up to as many empty levels that are spread over fewer than ten atoms.", "run_times": ["r²SCAN and HSE06 on the channel's crystal in our DFT code (8 atoms): 46 s on 16 vCPUs (Intel Xeon).", "melt, quench and vibrations of the glass with PET-MAD, 6 runs (115 atoms): 1,671 to 4,389 s each on 4 vCPUs (AMD EPYC, Intel Xeon).", "r²SCAN relaxation of the glass in our DFT code, 6 runs (115 atoms): 148 to 397 s each on 16 vCPUs (AMD EPYC, Intel Xeon).", "levels of the glass in our DFT code, once with HSE06 and twice with dielectric-dependent PBE0, 6 runs (115 atoms): 189 to 371 s each on 16 vCPUs (AMD EPYC, Intel Xeon).", "melt and quench of the insulator on the channel with PET-MAD, 10 runs (250 atoms): 605 to 2,055 s each on 16 vCPUs (AMD EPYC, Intel Xeon).", "r²SCAN relaxation of the stack in our DFT code, 10 runs (250 atoms): 221 to 804 s each on 16 vCPUs (AMD EPYC, Intel Xeon)."]}